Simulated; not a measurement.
{"formula": "BaCeN2", "space_group": "P6_3/mmc", "property": "spin–orbit splittings at the band edges", "method": {"name": "r²SCAN with spin–orbit coupling", "program": "dft", "known_error": "In our tests on 11 semiconductors with no atom heavier than tellurium, r²SCAN's split-off energies were typically 5% under the measured ones (in Carrier and Wei, arXiv:cond-mat/0403409), while its gaps are usually too narrow, and its spin splittings have had only one test against measurement (Sakano et al., arXiv:1205.3005)."}, "notes": ["The bands, and so the gap, were made self-consistent with spin–orbit coupling, with no atom moved.", "The crystal has an inversion, which with time reversal keeps every level twofold, so no band's spins are split."], "caution": "The crystal's structure or ground state is in some doubt; see the notes after the results.", "values": {"r²SCAN_gap_without_the_coupling_eV": 0.95, "r²SCAN_gap_with_the_coupling_eV": 0.94, "valence_top_at": "K", "conduction_bottom_at": "M", "valence_spin_splitting_meV": 0, "valence_spin_splitting_coefficient_α_eV_Å": 0, "conduction_spin_splitting_meV": 0, "conduction_spin_splitting_coefficient_α_eV_Å": 0}, "structure": {"cell": {"a": 3.669, "c": 12.651}, "sites": [["Ba", "2c", "1/3", "2/3", 0.25], ["Ce", "2a", 0, 0, 0], ["N", "4f", "1/3", "2/3", 0.5967]], "relaxed_in": "r²SCAN", "starting_structure": "a calculated one from the Materials Project"}, "ground_state": {"method": "r²SCAN", "program": "dft", "energy_above_hull_meV_per_atom": 0, "magnetic_order": "none"}, "notes_on_the_results": {"notes": ["Without the coupling, neither edge is a threefold level that lies clear of the other bands, so no split-off energy is given.", "The remaining notes are on the crystal's structure and ground state.", "Learned potentials relaxed some other structures of this formula and put them higher, and DFT didn't calculate them, so one may still be lower.", "At its size, the gap in r²SCAN is typically 20 to 40% too narrow, by our tests, and can be under half the real one."]}, "run_times": {"this_property": ["r²SCAN+SOC single point with band energies (8 atoms, 192 k-points, with a search for the band edges over many further k-points): 29 s on 16 vCPUs (AMD EPYC)."]}}